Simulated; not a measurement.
{"title": "K dissolved in Ti₂N", "series": ["Guests in Ti₂N, on the Ti site", "K in conducting nitrides, on a metal's site"], "method": "Plane-wave PAW DFT in our DFT code, in a neutral periodic cell of the ideal crystal, of fixed size, at 0 K, with no zero-point energy or spin–orbit coupling. The learned potential PET-MAD-S 1.6 proposed starting structures, and gives none of the values. r²SCAN relaxed them with quicker settings: a 2×2×2 k-mesh, a smearing of 0.2 eV, coarser grids, larger cores for a host's late metals, and plane waves that fade out around 390 eV. r²SCAN's energies are single points at those structures, on a 6×6×6 mesh (interpolated from a coarser one) with that cutoff at 510 eV and a search for lower electronic and magnetic states, and are extrapolated from a smearing of 0.1 eV to none. PBEsol, RPBE and optB86b-vdW gave single points on the coarse mesh, with spin only where r²SCAN has moments and with those structures stretched to each one's own lattice, and take r²SCAN's correction for the mesh.", "definitions": "A solution energy is that of putting one guest atom in the crystal, and is positive where that costs energy. The guest comes from body-centred cubic K. A removed host atom goes to a reservoir at either of two limits. Each is where the host meets that pure element (hexagonal close-packed Ti; N₂ gas) or, if that comes first, where the other element's vacancies cost nothing. Each method has its own limits, which are named as in r²SCAN. These are outer bounds, which ignore antisites, the host's other compounds and any that the guest would form. A relaxation volume is by how much the defect would swell the crystal at a fixed shape (which the bulk modulus also assumes), from the cell's pressure. The strain energy is roughly what that swelling would take off the solution energy, and hasn't been taken off. A route's highest saddle includes the making of any vacancy, and so is its activation energy in equilibrium, along its easiest direction. Routes and sites that aren't listed aren't compared, and may be lower.", "known_errors": "These solution energies haven't been checked against measurements. In compounds, activation energies were on average 51% off the measured ones, and 9 of 10 were too high. That misses our mark for the values. In tests, a final mesh 1.6 times as dense moved 9 solution energies by 0.03 eV on average (0.9% of their size, and 0.06 eV at most). Cells of twice the size moved 15 solution energies by 0.05 eV on average (1.4% of their size, and 0.19 eV at most). VASP in our DFT code's place moved 9 solution energies by 0.01 eV on average (0.3% of their size, and 0.03 eV at most).", "doubts": ["Some of these results are doubtful; see the notes after them."], "host": {"name": "Ti₂N", "structure": "anti-rutile", "space_group": "P4_2/mnm (136)", "r²SCAN lattice constants, Å": [4.935, 4.935, 3.023], "r²SCAN bulk modulus, GPa": 217, "supercell": "96 sites, at least 11.57 Å from their images", "formation energy, eV per atom": {"r²SCAN": -1.47, "PBEsol": -1.47, "RPBE": -1.18, "optB86b-vdW": -1.45}, "r²SCAN chemical potentials, in eV from the pure elements'": {"Ti-rich": {"Ti": 0.0, "N": -4.4}, "N-rich": {"Ti": -2.2, "N": 0.0}}}, "sites": {"on the Ti site": {"solution energy, eV": {"against pure Ti": {"r²SCAN": 6.81, "PBEsol": 6.84, "RPBE": 6.71, "optB86b-vdW": 6.55}, "Ti-rich": {"r²SCAN": 6.81, "PBEsol": 6.84, "RPBE": 6.71, "optB86b-vdW": 6.55}, "N-rich": {"r²SCAN": 4.61, "PBEsol": 4.63, "RPBE": 4.93, "optB86b-vdW": 4.38}}, "agreement": "r²SCAN, PBEsol, RPBE and optB86b-vdW put its value against pure Ti from 6.55 to 6.84 eV, a spread of 4% of r²SCAN's value.", "in r²SCAN": {"guest's nearest atoms' distances, Å": {"N": [2.28, 2.35, 2.35], "Ti": [2.96]}, "guest's moment, μB": 0.0, "relaxation volume, Å³": 12.0, "those distances in the perfect crystal, Å": {"N": [2.07, 2.07, 2.07]}, "guest's distance from the site, Å": 0.09, "largest move of a host atom, Å": 0.3, "strain energy of the fixed cell, eV": 0.08, "atoms around the guest (x y z from it, Å)": "N -1.61 -1.61 0.00; N 1.19 1.19 1.64; N 1.19 1.19 -1.64; Ti 2.09 2.10 0.00; Ti -0.50 -2.52 -1.50; Ti -0.50 -2.52 1.50; Ti -2.52 -0.50 -1.50; Ti -2.52 -0.50 1.50; Ti 2.58 -0.33 -1.55; Ti 2.58 -0.33 1.55; Ti -0.34 2.58 -1.55; Ti -0.34 2.58 1.55; Ti 0.10 0.10 -3.08; Ti 0.10 0.10 3.08"}}}, "compared": {"Ti-rich": {"each route's highest saddle over the guest on its lowest site, eV": {"by Ti vacancies": {"r²SCAN": 5.47, "PBEsol": 5.64, "RPBE": 5.01, "optB86b-vdW": 5.41}}}, "N-rich": {"each route's highest saddle over the guest on its lowest site, eV": {"by Ti vacancies": {"r²SCAN": 3.27, "PBEsol": 3.43, "RPBE": 3.23, "optB86b-vdW": 3.24}}}}, "notes_on_the_results": {"doubts": ["The route by Ti vacancies has doubts, which its own record lists."]}, "run_times": ["r²SCAN relaxation of the perfect supercell, in our DFT code (96 atoms): 59 s on 16 vCPUs (AMD EPYC).", "r²SCAN single points at the full cutoff, on the fine mesh with a search for lower electronic states, and on the coarse mesh, in our DFT code (96 atoms): 1,086 s on 16 vCPUs (Intel Xeon).", "single points in PBEsol, RPBE, optB86b-vdW, in our DFT code (96 atoms): 85 s on 8 vCPUs (AMD EPYC).", "relaxations of a reference crystal or molecule in each functional, in our DFT code, 8 runs (2 to 6 atoms): 7 to 43 s each on 8 vCPUs (AMD EPYC).", "a search for single sites' forms with the learned potential PET-MAD-S 1.6, which only proposes structures (96 atoms): 80 s on 4 vCPUs (AMD EPYC).", "r²SCAN relaxations of one site, in our DFT code (96 atoms): 64 s on 8 vCPUs (AMD EPYC 9755).", "r²SCAN single points at the full cutoff, on the fine mesh with a search for lower electronic states, and on the coarse mesh, in our DFT code (96 atoms): 29 s on one H100.", "single points in PBEsol, RPBE, optB86b-vdW, in our DFT code (96 atoms): 9 s on one H100."]}